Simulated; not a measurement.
{"formula": "CsCeS2", "space_group": "R-3m", "property": "infrared spectrum", "method": {"name": "r²SCAN+rVV10, from the harmonic vibrations at Γ and the Born charges, with those charges from Berry phases, and with the electronic permittivity in HSE06", "program": "dft", "known_error": "In our tests of r²SCAN on 200 measured infrared and Raman lines of 41 crystals, half of the frequencies were within 1.6% and nine in ten within 7%, soft ones worst, but no intensity was compared with a measurement; none of those tests was on a magnet."}, "notes": ["In our tests HSE06's electronic permittivity was 5% below the measured one in MnO, and 7 to 25% below PBEsol+U's in four oxides.", "By symmetry, the optical modes are A1g + Eg, seen in Raman spectra alone; and 2A2u + 2Eu, seen in infrared spectra alone.", "Only a few kinds of bond are examined in naming a mode's motion, so it may also stretch others.", "The lines are at their harmonic, transverse frequencies. Stability away from Γ wasn't calculated. Intensities are areas, averaged over directions and for a mole of the formula as it's written. A relative one has the largest as 100, and is null where symmetry forbids the line. Brackets give the direction of the field that is absorbed. Only the main shares of the kinetic energy are given.", "The remaining notes are on the crystal's structure and ground state.", "r²SCAN leaves the 4f electron of trivalent Ce at the Fermi level, which can make an insulator a metal. A partly filled 4f shell has several states in r²SCAN, and a calculation can end in one that is up to 0.1 eV per atom above the lowest.", "Beside the open 4f shell of trivalent Ce, Eu or Yb, the gap in r²SCAN+rVV10 usually opens at the 4f levels, and was 4 to 8 times too narrow in our tests on five oxides.", "r²SCAN+rVV10 can choose the wrong magnetic order, or give one to a crystal that really has none."], "caution": "The crystal's structure or ground state is in some doubt; see the notes after the results.", "values": {"infrared_active_lines": 4, "strongest_line_cm-1": 171, "its_intensity_km_per_mol": 1161, "total_intensity_km_per_mol": 1470, "highest_polar_longitudinal_frequency_cm-1": 283, "lines": [{"frequency_cm-1": 58, "symmetry": "Eu (⊥ c)", "relative_intensity": 0, "raman_active": false, "kinetic_energy": "Cs 60%, Ce 33%"}, {"frequency_cm-1": 103, "symmetry": "A2u (∥ c)", "relative_intensity": 5, "raman_active": false, "kinetic_energy": "Cs 60%, Ce 25%"}, {"frequency_cm-1": 171, "symmetry": "Eu (⊥ c)", "relative_intensity": 100, "raman_active": false, "kinetic_energy": "S 74%, Ce 25%", "motion": "stretches Ce–S"}, {"frequency_cm-1": 191, "symmetry": "Eg", "relative_intensity": null, "raman_active": true, "kinetic_energy": "S 100%", "motion": "stretches Ce–S"}, {"frequency_cm-1": 220, "symmetry": "A2u (∥ c)", "relative_intensity": 21, "raman_active": false, "kinetic_energy": "S 66%, Ce 34%", "motion": "stretches Ce–S"}, {"frequency_cm-1": 250, "symmetry": "A1g", "relative_intensity": null, "raman_active": true, "kinetic_energy": "S 100%"}]}, "structure": {"cell": {"a": 4.258, "c": 24.072}, "sites": [["Cs", "3a", 0, 0, 0], ["Ce", "3b", 0, 0, 0.5], ["S", "6c", 0, 0, 0.2292]], "relaxed_in": "r²SCAN+rVV10", "starting_structure": "a calculated one from the Materials Project"}, "ground_state": {"method": "r²SCAN+rVV10", "program": "dft", "energy_above_hull_meV_per_atom": 0, "magnetic_order": "ferromagnetic", "kind_of_order_is_decided_in_this_method": false}, "notes_on_the_results": {"notes": ["The Born charges, as means over directions and each element's atoms, are 1.39 for Cs, 3.55 for Ce and −2.47 for S. A line's dipole needn't follow from the mean Born charges, since their principal values run from 1.09 to 2.01 for Cs and from 2.02 to 4.32 for Ce.", "The remaining notes are on the crystal's structure and ground state.", "The magnetic order is undecided, since the lowest states are too close to rank with confidence.", "The gap depends on the order: in r²SCAN+rVV10 and on the same k-points, another state, with opposed spins and no net moment, has a gap that is 0.05 eV wider."]}, "run_times": {"this_property": ["r²SCAN+rVV10 finite-difference Γ-point phonons with their ground state (4 atoms, 392 k-points, spin-polarised): 2.9 min on 16 vCPUs (Intel Xeon).", "r²SCAN+rVV10 single point with Berry-phase polarisation (4 atoms, 9×9×9 k-mesh, spin-polarised): 60 s on 4 vCPUs (AMD EPYC).", "r²SCAN+rVV10 single point with Berry-phase polarisation, 4 runs (4 atoms, 9×9×9 k-mesh, spin-polarised): 37 to 49 s each on 16 vCPUs (AMD EPYC), summing to 2.9 min.", "HSE06 single point (4 atoms, 64 k-points, spin-polarised): 41 s on 16 vCPUs (AMD EPYC).", "HSE06 DFPT permittivity and Born charges with their ground state (4 atoms, 64 k-points, 256-point k-mesh for the field's response in a reduced basis, 1,152-point k-mesh for the sum of the electric susceptibility, 3×3×3 k-mesh for the exact exchange in that response, spin-polarised): 19 min on 32 vCPUs (AMD EPYC).", "Together these used 12 vCPU-hours."]}}